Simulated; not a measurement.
{"formula": "CaCu6Al6", "space_group": "Immm", "property": "plasma frequency and Fermi velocity", "method": {"name": "r²SCAN", "program": "The DFT code and BoltzTraP2 26.3.1", "known_error": "In our tests on 28 metals, its plasma frequencies missed the measured ones by 13% in the median and were mostly too high, most of all in the magnets Fe and FeSn, at 1.7 and 2.6 times the measured."}, "notes": ["BoltzTraP2 interpolated the bands from 1245 irreducible k-points. The sums over the Fermi surface are at 300 K, without spin–orbit coupling. The plasma frequency is Drude's, unscreened. All electrons are taken to have one mean free path λ, which isn't calculated. Correlations that make electrons heavier are left out."], "values": {"plasma_frequency_eV": 5.1, "rms_fermi_velocity_1e5_m_per_s": 7.21, "resistivity_times_mean_free_path_1e-16_ohm_m2": 14.3, "lowest_plasma_frequency_eV": 4.65, "highest_plasma_frequency_eV": 5.84, "resistivity_times_mean_free_path_along_best_axis_1e-16_ohm_m2": 11.3, "resistivity_times_mean_free_path_along_worst_axis_1e-16_ohm_m2": 16.7}, "structure": {"cell": {"a": 5.004, "b": 8.57, "c": 8.699}, "sites": [["Ca", "2a", 0, 0, 0], ["Cu", "4h", 0, 0.2675, 0.5], ["Cu", "8k", 0.25, 0.25, 0.25], ["Al", "4g", 0, 0.3472, 0], ["Al", "4i", 0, 0, 0.3498], ["Al", "4j", 0.5, 0, 0.204]], "relaxed_in": "r²SCAN", "starting_structure": "a calculated one from the Alexandria database"}, "ground_state": {"method": "r²SCAN", "program": "dft", "energy_above_hull_meV_per_atom": 12, "magnetic_order": "none"}, "notes_on_the_results": {"notes": ["The plasma frequency is 5.84 eV along a, 4.70 along b and 4.65 along c, with a root mean square of 5.10. On their own k-mesh, these sums have 0.27 states per eV and atom at the Fermi level.", "The resistivity times λ is 11.3 × 10⁻¹⁶ Ω m² along a, 16.3 along c and 16.7 along b, with a harmonic mean of 14.3."]}, "run_times": {"this_property": ["r²SCAN single point with band energies, 8 runs (13 atoms, 256 k-points): from 9 s (bands at 72 k-points) to 22 s (bands at 622 k-points) on 16 vCPUs (AMD EPYC), summing to 2.2 min.", "BoltzTraP2, band interpolation and Boltzmann transport, 4 runs (13 atoms, 6 bands): from 7 s (200 irreducible k-points) to 15 s (1,245 irreducible k-points) on 4 vCPUs (AMD EPYC), summing to 37 s.", "Together these used 38 vCPU-minutes."]}}